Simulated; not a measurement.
{"material": "amorphous SiO₂/largely crystalline HfO₂ with an oxide layer of 50% Gd and 50% Sc, at 3.6×10¹⁴ cations/cm²", "family": "thinner and thicker dipole layers between amorphous silica and largely crystalline hafnia", "design": {"dopant": "Gd", "codopant": "Sc", "share": 50, "cations": 4}, "added_cations_1e14_per_cm2": {"Gd": 1.81, "Sc": 1.81}, "method": "Learned potentials made this structure. NEP89 quenched the two films, and PET-MAD relaxed them, and then, with every mass set to 25 u, melted the middle of the stack at 5000 K, held it at 3200 K for 4.5 ps, cooled it to 1400 K in 9 ps and then to 100 K, and relaxed it. r²SCAN in VASP at 420 eV (PAW, Γ point, dipole correction) then relaxed it for up to 12 steps, towards 0.12 eV/Å. Atoms tagged 0 stayed where the potentials put them, and those tagged 2 moved as one body. A threshold shift is the vacuum step of a blank, which is the same stack with a layer of HfO₂, less this stack's. The learned potential is poor for open 4f shells, so it melted Y in place of Gd, and only the DFT relaxation tells the two apart. There Gd is trivalent, with its 4f electrons held in the core, so their levels are left out of the gap. Our DFT code has no PAW file of Eu, Gd or Yb with 4f in the core, so VASP calculated these cells. The undoped ones are our DFT code's. The blank's layer has as many cations as this one. What HSE06 adds to the blank is taken from a blank with eight. No cell was tested for whether bonds still join the silica to the hafnia.", "check_against_measurements": "At this dose the method failed its check. With La, Al and Y, mean shifts from the blank were 0.165 V off, where predicting no shift gives 0.166, though the three came out in the measured order. From the stack with no layer, which wasn't the check's zero, they were 0.05 V off. The measured values were interpolated or scaled from other doses, and the other elements and quantities are unchecked at this one. Measured with Gd alone, in other stacks: about −0.35 V from a cap of unknown dose, though +0.11 V without the gate's silicon overlayer (Caraveo-Frescas et al., Applied Physics Letters, 2012). Measured with Sc alone, in other stacks: −0.05 V for a whole film of its oxide, with fixed charge taken out (Adachi et al., ECS Transactions 11(4), 157, 2007).", "limits": "There is no silicon channel, gate metal or fixed charge, and the layer was put at the interface by hand. The potentials have no explicit long-range electrostatics. PET-MAD's energies favour large dipoles more than r²SCAN's do, so it probably exaggerates differences between layers. The slab's free faces can set its gap. The melt's height is fixed by an assumed volume for each oxide, which the added thickness mostly repeats.", "note": "This is one small glass. Its step scatters from glass to glass by 0.6 to 1.2 V, depending on the layer, so only the mean of many is a prediction. A state's shares are of its weight inside VASP's PAW spheres, and another division would give other shares.", "zero_of_the_shifts": "The blank only adds HfO₂ to HfO₂, which should shift nothing, yet its vacuum step lies 0.21 ± 0.05 V from that of the stack with no layer, for an unknown cause. So the zero of these shifts is unsure by about that much, and those from the blank were mostly more negative than the measured ones. This layer's mean shift is negative from the blank and positive from the stack with no layer, so the calculation doesn't show which way it moves a threshold.", "threshold_shift_of_all_cells_V": {"mean": -0.132, "standard_error": 0.083, "cells": 128, "mean_from_the_stack_with_no_layer": 0.081}, "r2SCAN": {"vacuum_step_hafnia_less_silica_eV": -0.978, "slab_gap_eV": 4.039, "highest_filled_state_shares": {"Si": 0.0, "O": 0.92, "Hf": 0.04, "Gd": 0.03, "Sc": 0.0}, "lowest_empty_state_shares": {"Si": 0.0, "O": 0.14, "Hf": 0.86, "Gd": 0.0, "Sc": 0.0}, "threshold_shift_V": -0.36, "largest_force_left_eV_per_angstrom": 0.535, "dopants": {"Gd": {"effective_coordination_number": 5.98, "oxygen_bond_angstrom": 2.35, "share_of_its_oxygens_on_Si": 0.42, "share_of_its_oxygens_on_Hf": 0.58}, "Sc": {"effective_coordination_number": 3.99, "oxygen_bond_angstrom": 2.045, "share_of_its_oxygens_on_Si": 0.75, "share_of_its_oxygens_on_Hf": 0.38}}, "Si_O_Si_bridges": 41, "oxygens_on_one_Si": 14, "O_O_bonds": 0}, "structure_from_the_learned_potentials": {"cell_angstrom": [10.5, 10.5, 28.0], "elements": "Si O O O O Si Si O O O Si O Si O O Si Si O Si Si O O O O O O O Si O O Si O O O O O O O Si O Si Si O O Si O Si O O O O Si O O O O Si O O O Si O O Si O O Si O O Si Si Si O O O O Hf O O Hf Hf O O O O O Hf O O O O O Hf O O O Hf O O O O O O Hf O O Hf Hf Hf O O O O O Hf O O Hf Hf Hf O O Hf O O Hf O O O O Hf Hf O O Hf O Hf O Hf Hf O Hf Hf O O Gd Sc Sc O Gd O O O O", "tags": "1111101001001000110101010100110100111100100110101001001000011110010110111121112112111211121211222122111121221212211111122222212121221122221222221111111111", "positions_angstrom": [[1.696, 2.082, 12.947], [8.638, 7.952, 16.672], [3.961, 8.322, 11.873], [9.346, 8.637, 10.288], [2.035, 5.294, 17.143], [1.683, 9.349, 5.973], [9.059, 7.035, 9.678], [3.358, 4.165, 8.569], [4.925, 0.256, 5.731], [8.478, 6.586, 11.127], [9.61, 0.079, 6.158], [5.833, 0.377, 8.198], [3.927, 1.523, 11.295], [0.012, 7.313, 8.85], [5.95, 8.423, 5.401], [5.747, 9.278, 8.468], [8.374, 2.339, 10.122], [1.885, 3.638, 12.662], [7.364, 8.308, 6.246], [6.283, 2.801, 12.284], [2.105, 6.207, 7.817], [2.512, 2.778, 16.726], [8.967, 1.576, 5.98], [8.573, 0.093, 12.941], [4.511, 8.769, 7.522], [5.732, 8.881, 10.006], [7.072, 8.589, 7.829], [4.584, 9.181, 5.928], [9.377, 1.103, 10.57], [1.549, 7.875, 10.874], [1.116, 0.447, 8.278], [4.661, 2.757, 12.015], [8.209, 4.13, 6.67], [3.106, 8.949, 5.25], [0.127, 5.547, 12.384], [2.726, 6.071, 12.351], [6.946, 2.133, 10.897], [4.846, 0.241, 11.689], [8.014, 2.541, 6.902], [8.266, 6.064, 8.57], [9.648, 7.671, 15.343], [0.682, 6.831, 7.445], [0.907, 7.991, 6.367], [0.194, 9.727, 11.992], [5.246, 9.188, 11.506], [1.533, 2.036, 8.263], [9.799, 0.588, 12.043], [8.243, 2.182, 8.474], [1.615, 4.955, 10.268], [2.145, 10.183, 7.285], [6.48, 2.259, 6.494], [0.481, 9.024, 10.555], [10.131, 0.107, 7.715], [10.202, 5.732, 6.789], [6.571, 1.865, 13.605], [7.892, 6.78, 6.076], [8.597, 5.654, 7.02], [3.987, 2.076, 7.303], [8.492, 9.428, 5.838], [8.651, 5.288, 17.134], [1.539, 5.035, 11.927], [3.624, 6.565, 9.913], [9.039, 3.662, 10.779], [5.31, 1.259, 6.935], [0.48, 10.253, 5.279], [3.717, 1.788, 9.742], [3.064, 2.584, 8.501], [1.193, 10.157, 9.669], [6.404, 8.961, 12.596], [2.675, 5.5, 9.136], [2.983, 7.229, 11.268], [1.75, 1.727, 15.765], [1.907, 0.428, 16.796], [6.807, 4.296, 12.441], [1.952, 9.394, 20.936], [8.812, 7.545, 13.944], [7.232, 9.546, 17.325], [7.315, 8.003, 18.797], [8.95, 9.394, 20.935], [3.855, 9.684, 16.945], [1.742, 6.67, 18.561], [3.702, 9.068, 22.749], [2.431, 1.644, 14.32], [3.62, 2.971, 19.045], [5.258, 8.316, 17.36], [1.947, 1.421, 20.735], [7.077, 4.092, 17.514], [8.373, 2.675, 16.768], [3.706, 5.831, 19.052], [5.451, 4.142, 20.935], [7.192, 0.263, 19.062], [8.952, 4.146, 20.938], [5.615, 6.835, 18.641], [9.086, 0.083, 17.302], [3.7, 1.375, 22.689], [0.2, 6.627, 22.699], [3.702, 0.007, 21.218], [4.214, 9.893, 15.054], [7.201, 6.626, 22.694], [1.952, 4.146, 20.933], [0.127, 5.542, 19.113], [0.048, 7.972, 18.584], [3.645, 0.328, 18.94], [5.439, 1.629, 18.659], [0.204, 3.816, 22.748], [0.022, 6.366, 15.604], [5.451, 7.921, 22.325], [0.2, 0.009, 21.219], [8.774, 4.783, 12.431], [7.2, 3.816, 22.75], [0.212, 2.757, 18.37], [0.2, 9.069, 22.748], [8.949, 1.422, 20.738], [7.213, 2.79, 19.016], [3.757, 4.289, 17.538], [5.46, 5.473, 17.157], [0.224, 2.111, 15.578], [8.916, 6.729, 18.522], [0.376, 9.486, 17.348], [8.95, 7.922, 22.325], [8.952, 6.673, 20.741], [3.702, 6.626, 22.697], [5.45, 2.67, 22.324], [5.448, 1.421, 20.738], [0.2, 1.376, 22.691], [1.935, 1.745, 18.685], [7.199, 9.067, 22.749], [5.549, 0.328, 17.174], [5.449, 6.669, 20.741], [2.318, 8.414, 17.582], [8.951, 2.67, 22.324], [1.95, 7.923, 22.328], [9.06, 3.814, 14.149], [7.152, 5.478, 19.124], [0.201, 5.261, 21.226], [5.452, 9.392, 20.932], [3.702, 5.259, 21.223], [7.202, 1.374, 22.695], [8.996, 1.672, 18.567], [7.202, 5.258, 21.223], [1.95, 6.673, 20.744], [1.951, 2.67, 22.32], [7.202, 0.008, 21.221], [3.701, 3.816, 22.748], [0.393, 0.286, 19.081], [8.631, 1.65, 14.792], [5.852, 10.462, 14.134], [8.397, 8.532, 12.392], [0.085, 9.02, 15.434], [10.376, 4.336, 16.242], [2.438, 1.218, 11.825], [7.3, 10.224, 15.364], [5.363, 2.994, 17.117], [0.112, 1.701, 12.896]]}, "structure_after_r2SCAN": {"cell_angstrom": [10.5, 10.5, 28.0], "elements": "Si O O O O Si Si O O O Si O Si O O Si Si O Si Si O O O O O O O Si O O Si O O O O O O O Si O Si Si O O Si O Si O O O O Si O O O O Si O O O Si O O Si O O Si O O Si Si Si O O O O Hf O O Hf Hf O O O O O Hf O O O O O Hf O O O Hf O O O O O O Hf O O Hf Hf Hf O O O O O Hf O O Hf Hf Hf O O Hf O O Hf O O O O Hf Hf O O Hf O Hf O Hf Hf O Hf Hf O O Gd Sc Sc O Gd O O O O", "tags": "1111101001001000110101010100110100111100100110101001001000011110010110111121112112111211121211222122111121221212211111122222212121221122221222221111111111", "positions_angstrom": [[1.583, 2.181, 12.964], [8.558, 8.446, 16.696], [3.924, 8.322, 11.908], [9.343, 8.697, 10.23], [2.091, 5.816, 17.17], [1.683, 9.349, 5.973], [9.024, 7.105, 9.638], [3.358, 4.165, 8.569], [4.925, 0.256, 5.731], [8.304, 6.735, 11.06], [9.61, 0.079, 6.158], [5.833, 0.377, 8.198], [3.847, 1.545, 11.316], [0.012, 7.313, 8.85], [5.95, 8.423, 5.401], [5.747, 9.278, 8.468], [8.315, 2.38, 10.1], [1.598, 3.72, 12.587], [7.364, 8.308, 6.246], [6.192, 2.943, 12.196], [2.105, 6.207, 7.817], [2.542, 3.314, 16.694], [8.967, 1.576, 5.98], [8.403, 0.153, 12.904], [4.511, 8.769, 7.522], [5.665, 8.91, 10.013], [7.072, 8.589, 7.829], [4.584, 9.181, 5.928], [9.341, 1.2, 10.628], [1.532, 7.96, 10.87], [1.116, 0.447, 8.278], [4.563, 2.813, 11.988], [8.209, 4.13, 6.67], [3.106, 8.949, 5.25], [-0.042, 5.757, 12.183], [2.589, 6.095, 12.337], [6.872, 2.204, 10.85], [4.776, 0.264, 11.702], [8.014, 2.541, 6.902], [8.266, 6.064, 8.57], [9.652, 8.169, 15.438], [0.682, 6.831, 7.445], [0.907, 7.991, 6.367], [0.076, 9.764, 12.006], [5.194, 9.204, 11.529], [1.533, 2.036, 8.263], [9.684, 0.635, 12.1], [8.243, 2.182, 8.474], [1.557, 4.982, 10.212], [2.145, 10.183, 7.285], [6.48, 2.259, 6.494], [0.45, 9.093, 10.567], [10.131, 0.107, 7.715], [10.202, 5.732, 6.789], [6.546, 2.088, 13.543], [7.892, 6.78, 6.076], [8.597, 5.654, 7.02], [3.987, 2.076, 7.303], [8.492, 9.428, 5.838], [8.618, 5.792, 17.12], [1.364, 5.127, 11.849], [3.592, 6.576, 9.94], [8.962, 3.759, 10.643], [5.31, 1.259, 6.935], [0.48, 10.253, 5.279], [3.665, 1.763, 9.752], [3.064, 2.584, 8.501], [1.181, 10.229, 9.703], [6.363, 8.983, 12.601], [2.675, 5.5, 9.136], [2.932, 7.255, 11.281], [1.764, 2.248, 15.759], [1.908, 0.964, 16.812], [6.651, 4.468, 12.226], [1.94, 9.979, 20.905], [8.897, 7.858, 14.032], [7.198, 10.042, 17.351], [7.3, 8.529, 18.815], [8.939, 9.979, 20.903], [3.872, 10.189, 16.886], [1.74, 7.237, 18.529], [3.691, 9.653, 22.717], [2.416, 1.94, 14.332], [3.621, 3.517, 19.024], [5.234, 8.843, 17.395], [1.936, 2.007, 20.703], [7.075, 4.605, 17.498], [8.396, 3.172, 16.791], [3.706, 6.381, 19.039], [5.44, 4.728, 20.903], [7.186, 0.816, 19.046], [8.94, 4.731, 20.906], [5.616, 7.356, 18.635], [9.07, 0.595, 17.302], [3.689, 1.96, 22.657], [0.189, 7.212, 22.668], [3.691, 0.592, 21.187], [4.28, 10.27, 15.02], [7.19, 7.211, 22.663], [1.941, 4.731, 20.902], [0.122, 6.073, 19.029], [0.027, 8.528, 18.601], [3.623, 0.882, 18.939], [5.43, 2.162, 18.637], [0.192, 4.401, 22.716], [0.09, 6.971, 15.944], [5.439, 8.507, 22.293], [0.189, 0.594, 21.188], [8.616, 4.889, 12.214], [7.188, 4.402, 22.718], [0.226, 3.271, 18.389], [0.189, 9.655, 22.716], [8.937, 2.007, 20.706], [7.199, 3.325, 19.002], [3.791, 4.826, 17.531], [5.472, 5.99, 17.164], [0.268, 2.733, 15.551], [8.901, 7.27, 18.482], [0.39, 10.027, 17.38], [8.939, 8.508, 22.294], [8.941, 7.259, 20.709], [3.691, 7.211, 22.665], [5.439, 3.256, 22.293], [5.437, 2.006, 20.707], [0.189, 1.961, 22.66], [1.968, 2.273, 18.683], [7.188, 9.652, 22.718], [5.52, 0.845, 17.178], [5.437, 7.254, 20.71], [2.306, 8.959, 17.573], [8.94, 3.256, 22.292], [1.939, 8.508, 22.297], [8.853, 3.971, 13.887], [7.152, 6.014, 19.104], [0.19, 5.846, 21.194], [5.441, 9.978, 20.901], [3.691, 5.845, 21.192], [7.19, 1.96, 22.664], [8.964, 2.18, 18.557], [7.19, 5.843, 21.191], [1.938, 7.259, 20.712], [1.94, 3.256, 22.289], [7.191, 0.594, 21.19], [3.69, 4.402, 22.717], [0.389, 0.83, 19.065], [8.656, 2.009, 14.847], [5.961, 10.665, 14.02], [8.369, 8.593, 12.366], [0.009, 9.576, 15.478], [10.53, 4.843, 16.605], [2.354, 1.292, 11.875], [7.278, 10.585, 15.409], [5.364, 3.506, 17.104], [0.029, 1.673, 13.02]]}, "run_times": ["melt and quench of 2 cells with the learned potential PET-MAD, 64 runs (154 atoms): 2,725 to 5,747 s each on 4 vCPUs (AMD EPYC, Intel Xeon).", "r²SCAN relaxation in VASP, 128 runs (154 atoms): 889 to 4,118 s each on 16 vCPUs (AMD EPYC, Intel Xeon).", "HSE06 single point in VASP, 4 runs (154 atoms): 1,072 to 1,148 s each on 16 vCPUs (AMD EPYC, Intel Xeon)."]}